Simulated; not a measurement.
{"formula": "KOsF6", "space_group": "R-3", "property": "Bader charges", "method": {"name": "r²SCAN, with Bader's analysis of the density", "program": "our DFT code", "known_error": "In our tests on over 100 crystals, our DFT code's and VASP's mean charges of an element differed by 0.01 e in the median, and by about 0.3 e at most, in perchlorates, where our DFT code's match a calculation with all the electrons."}, "notes": ["A Bader charge is not an oxidation state: in a salt it's usually smaller, and in an alloy it also counts how the atoms share the space.", "Our own script averages the atoms' charges, and gives any maximum of the density on a bond between two like atoms of a non-metal or metalloid to those atoms.", "The values leave out spin–orbit coupling.", "The remaining notes are on the crystal's structure and ground state.", "With spin–orbit coupling a gap in r²SCAN is usually too narrow, so it needn't be nearer the real one than the gap without.", "The magnetic orders were compared without spin–orbit coupling, which is strong on Os, and can change which is lowest.", "r²SCAN can choose the wrong magnetic order, or give one to a crystal that really has none."], "caution": "The crystal's structure or ground state is in some doubt; see the notes after the results.", "values": {"mean_charges_e": {"K": 0.93, "Os": 2.76, "F": -0.62}, "mean_basin_volumes_Å3": {"K": 19.3, "Os": 10.3, "F": 14.6}}, "structure": {"cell": {"a": 7.423, "c": 7.359}, "sites": [["K", "3a", 0, 0, 0], ["Os", "3b", 0, 0, 0.5], ["F", "18f", 0.0627, 0.2284, 0.6529]], "relaxed_in": "r²SCAN", "starting_structure": "a measured one from the Crystallography Open Database"}, "ground_state": {"method": "r²SCAN", "program": "our DFT code", "energy_above_hull_meV_per_atom": 0, "magnetic_order": "antiferromagnetic"}, "notes_on_the_results": {"notes": ["The remaining notes are on the crystal's structure and ground state.", "Without a U, the gap in r²SCAN of a compound with moments on an open d shell can be several times too narrow."]}, "run_times": {"this_property": ["Our DFT code, r²SCAN single point with Bader charges (16 atoms, 162 k-points, spin-polarised): 10 s on 16 vCPUs (AMD EPYC)."]}}